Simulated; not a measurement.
{"material": "amorphous SiO₂/largely crystalline HfO₂ with an oxide layer of 75% Mg and 25% Ba", "family": "dipole layers between amorphous silica and largely crystalline hafnia", "design": {"dopant": "Mg", "codopant": "Ba", "share": 25}, "added_cations_1e14_per_cm2": {"Ba": 1.81, "Mg": 5.44}, "method": "Learned potentials made this structure. NEP89 quenched the two films, and PET-MAD relaxed them, and then, with every mass set to 25 u, melted the middle of the stack at 5000 K, held it at 3200 K for 4.5 ps, cooled it to 1400 K in 9 ps and then to 100 K, and relaxed it. r²SCAN at 500 eV (PAW, Γ point, dipole correction) then relaxed it for up to 12 steps, towards 0.12 eV/Å. Atoms tagged 0 stayed where the potentials put them, and those tagged 2 moved as one body. The undoped stacks' and crystalline oxides' values were calculated beforehand in the DFT code, with the same PAW files. A threshold shift is the vacuum step of a blank, which is the same stack with a layer of HfO₂, less this stack's.", "check_against_measurements": "This method missed its check: for six elements, differences between mean shifts were 0.32 V off, where 0.25 was allowed and predicting no change gives 0.44. That supports a large change's direction, and not its size. The other quantities are unchecked. No measured shift was compared for Ba.", "limits": "There is no silicon channel, gate metal or fixed charge, and the layer was put at the interface by hand. The potentials have no explicit long-range electrostatics. PET-MAD's energies favour large dipoles more than r²SCAN's do, so it probably exaggerates differences between layers. The slab's free faces can set its gap. The melt's height is fixed by an assumed volume for each oxide, which the added thickness mostly repeats.", "note": "This is one small glass. Its step scatters from glass to glass by 0.6 to 1.2 V, depending on the layer, so only the mean of many is a prediction. A state's shares are as the DFT code divides it among the atoms, and another division would give other shares.", "zero_of_the_shifts": "The blank only adds HfO₂ to HfO₂, which should shift nothing, yet its vacuum step lies 0.26 ± 0.05 V from that of the stack with no layer, for an unknown cause. So the zero of these shifts is unsure by about that much, and those from the blank were mostly more negative than the measured ones.", "threshold_shift_of_all_cells_V": {"mean": -0.705, "standard_error": 0.079, "cells": 128, "mean_from_the_stack_with_no_layer": -0.441}, "r2SCAN": {"vacuum_step_hafnia_less_silica_eV": 1.048, "slab_gap_eV": 2.876, "highest_filled_state_shares": {"Si": 0.0, "O": 0.95, "Hf": 0.05, "Ba": 0.0, "Mg": 0.0}, "lowest_empty_state_shares": {"Si": 0.26, "O": 0.69, "Hf": 0.02, "Ba": 0.01, "Mg": 0.02}, "threshold_shift_V": -2.208, "largest_force_left_eV_per_angstrom": 0.293, "dopants": {"Ba": {"effective_coordination_number": 4.24, "oxygen_bond_angstrom": 2.634, "share_of_its_oxygens_on_Si": 0.4, "share_of_its_oxygens_on_Hf": 0.8}, "Mg": {"effective_coordination_number": 4.33, "oxygen_bond_angstrom": 1.986, "share_of_its_oxygens_on_Si": 0.52, "share_of_its_oxygens_on_Hf": 0.57}}, "Si_O_Si_bridges": 43, "oxygens_on_one_Si": 10, "O_O_bonds": 0}, "structure_from_the_learned_potentials": {"cell_angstrom": [10.5, 10.5, 29.0], "elements": "Si Si O O Si O Si O Si Si O O O O O O Si O O Si O O Si O O O O O Si O O O O Si O O Si Si O O Si O Si Si O O Si Si O O O O O O Si O O O O O O O Si O O Si O Si Si O O Si O O O O O O Hf O Hf O O O Hf O O O O O O O Hf O O Hf O O O Hf O Hf Hf Hf Hf O Hf O Hf Hf O Hf O O O O O Hf O O Hf Hf O O Hf Hf O O O O O O O O O Hf Hf O O O Hf O Hf Hf O O Ba O Mg O O Mg Mg Mg O O O Ba Mg Mg", "tags": "0101000011100001110111100100111111100110000111000101011000111001111011102221111221112111112212221111212212212112212121122121211112111222112111121111111111111111", "positions_angstrom": [[4.026, 0.804, 6.282], [7.54, 2.646, 12.315], [7.85, 9.579, 5.435], [7.966, 6.037, 10.153], [6.425, 9.243, 6.193], [7.815, 1.216, 8.649], [9.622, 6.257, 6.111], [5.628, 2.714, 8.929], [5.107, 8.934, 10.204], [2.43, 2.807, 10.93], [3.397, 6.245, 11.669], [0.784, 2.546, 5.591], [5.471, 4.987, 5.642], [0.204, 5.222, 5.41], [9.85, 6.064, 7.729], [6.187, 7.821, 9.72], [6.408, 1.418, 9.61], [1.871, 9.879, 9.573], [6.724, 6.075, 7.703], [6.643, 6.345, 9.292], [10.088, 4.396, 9.649], [3.663, 3.79, 10.413], [10.073, 4.035, 11.208], [9.876, 7.841, 5.764], [8.093, 5.905, 5.601], [4.709, 1.631, 13.978], [2.8, 4.302, 5.53], [1.184, 4.244, 7.603], [8.507, 6.505, 11.632], [5.464, 0.026, 9.725], [1.697, 6.117, 9.4], [2.176, 1.899, 9.615], [0.532, 6.13, 17.107], [4.707, 3.994, 9.182], [5.559, 5.222, 9.875], [3.598, 0.368, 7.815], [8.024, 10.09, 8.559], [2.605, 7.032, 10.5], [5.202, 9.166, 11.812], [4.524, 2.376, 6.125], [1.084, 0.961, 5.894], [5.212, 10.276, 5.809], [9.383, 9.387, 6.005], [9.066, 9.399, 11.41], [9.028, 2.892, 11.638], [3.059, 2.099, 12.235], [1.238, 4.073, 5.991], [2.177, 0.593, 8.604], [4.113, 4.438, 7.782], [7.82, 1.714, 13.633], [6.049, 7.687, 5.794], [3.718, 8.119, 9.832], [2.629, 0.649, 5.413], [8.157, 9.637, 10.096], [8.042, 0.178, 14.179], [6.734, 9.429, 7.795], [9.28, 9.691, 7.61], [1.032, 0.646, 7.481], [6.723, 1.807, 11.152], [1.12, 3.586, 11.501], [1.456, 7.941, 11.198], [10.432, 10.447, 5.312], [4.257, 4.004, 6.225], [8.403, 9.83, 12.806], [6.752, 4.014, 12.651], [1.447, 9.559, 11.098], [10.454, 10.184, 11.28], [0.467, 5.274, 8.623], [3.568, 2.747, 13.752], [9.384, 7.833, 11.454], [2.427, 2.833, 14.882], [6.55, 6.152, 6.108], [5.463, 9.803, 22.876], [7.928, 8.384, 21.533], [2.913, 9.926, 22.989], [6.424, 0.824, 17.03], [9.387, 2.905, 18.953], [0.082, 8.235, 20.902], [7.631, 6.425, 17.365], [10.436, 9.954, 23.032], [9.764, 1.38, 22.679], [8.087, 5.793, 15.526], [1.313, 6.619, 19.257], [4.181, 9.351, 14.252], [9.531, 4.717, 22.546], [5.231, 6.576, 14.109], [3.55, 0.841, 16.501], [1.525, 2.99, 19.279], [6.32, 3.077, 19.342], [0.179, 1.207, 20.969], [3.024, 6.584, 22.917], [7.952, 4.532, 21.362], [5.542, 1.33, 18.805], [0.528, 3.043, 22.826], [8.397, 6.409, 23.007], [6.684, 9.988, 21.306], [1.354, 9.967, 19.371], [1.272, 1.033, 17.316], [5.322, 5.023, 20.86], [2.458, 2.707, 16.952], [5.492, 1.328, 21.07], [5.227, 8.166, 18.764], [4.168, 8.266, 22.427], [1.857, 3.039, 21.3], [7.866, 9.855, 17.333], [2.68, 8.293, 21.013], [1.569, 9.99, 21.383], [6.527, 8.268, 17.154], [4.219, 1.08, 22.68], [0.083, 1.398, 18.874], [2.252, 6.74, 15.128], [9.59, 8.059, 22.584], [0.337, 6.469, 22.888], [6.859, 10.1, 19.262], [2.758, 4.831, 21.072], [9.439, 10.267, 18.525], [5.745, 1.77, 23.688], [4.785, 4.582, 18.767], [6.816, 6.825, 19.45], [8.615, 2.989, 23.388], [6.894, 6.358, 21.489], [2.511, 6.689, 17.182], [8.003, 0.899, 21.958], [5.344, 8.395, 20.809], [4.287, 4.967, 22.581], [5.729, 8.386, 13.618], [3.089, 4.716, 17.325], [4.283, 10.147, 19.065], [8.929, 5.443, 18.559], [3.444, 3.044, 22.75], [3.772, 8.406, 17.204], [0.18, 4.789, 20.885], [4.068, 6.53, 18.809], [5.516, 6.796, 22.864], [2.698, 1.175, 21.158], [1.651, 6.494, 21.319], [0.28, 4.683, 18.568], [6.657, 9.925, 14.596], [5.976, 4.322, 23.368], [4.036, 2.63, 18.366], [2.754, 10.065, 17.803], [6.135, 5.06, 17.471], [0.077, 8.283, 18.645], [6.805, 2.837, 22.448], [3.999, 4.249, 13.406], [2.309, 10.106, 12.288], [1.44, 9.292, 14.681], [0.592, 3.533, 16.924], [3.402, 6.072, 13.79], [8.986, 8.045, 17.501], [9.621, 5.354, 12.083], [4.953, 4.896, 11.858], [7.926, 4.015, 19.382], [6.855, 5.45, 14.115], [1.316, 8.649, 17.164], [8.956, 10.455, 15.475], [7.333, 6.812, 12.672], [0.051, 4.997, 14.98], [5.125, 0.408, 15.496], [4.046, 0.194, 12.74]]}, "structure_after_r2SCAN": {"cell_angstrom": [10.5, 10.5, 29.0], "elements": "Si Si O O Si O Si O Si Si O O O O O O Si O O Si O O Si O O O O O Si O O O O Si O O Si Si O O Si O Si Si O O Si Si O O O O O O Si O O O O O O O Si O O Si O Si Si O O Si O O O O O O Hf O Hf O O O Hf O O O O O O O Hf O O Hf O O O Hf O Hf Hf Hf Hf O Hf O Hf Hf O Hf O O O O O Hf O O Hf Hf O O Hf Hf O O O O O O O O O Hf Hf O O O Hf O Hf Hf O O Ba O Mg O O Mg Mg Mg O O O Ba Mg Mg", "tags": "0101000011100001110111100100111111100110000111000101011000111001111011102221111221112111112212221111212212212112212121122121211112111222112111121111111111111111", "positions_angstrom": [[4.026, 0.804, 6.282], [7.515, 2.563, 12.276], [7.85, 9.579, 5.435], [7.983, 6.073, 10.103], [6.425, 9.243, 6.193], [7.815, 1.216, 8.649], [9.622, 6.257, 6.111], [5.628, 2.714, 8.929], [5.003, 8.915, 10.043], [2.387, 2.776, 10.832], [3.362, 6.21, 11.518], [0.784, 2.546, 5.591], [5.471, 4.987, 5.642], [0.204, 5.222, 5.41], [9.85, 6.064, 7.729], [6.148, 7.806, 9.714], [6.381, 1.392, 9.58], [2.21, 10.018, 9.759], [6.724, 6.075, 7.703], [6.626, 6.34, 9.293], [10.074, 4.367, 9.616], [3.643, 3.754, 10.385], [10.057, 4.004, 11.177], [9.876, 7.841, 5.764], [8.093, 5.905, 5.601], [4.546, 1.405, 13.832], [2.8, 4.302, 5.53], [1.184, 4.244, 7.603], [8.533, 6.519, 11.578], [5.435, 0.011, 9.643], [1.673, 6.121, 9.317], [2.07, 1.996, 9.453], [0.352, 5.544, 16.816], [4.703, 3.99, 9.192], [5.564, 5.205, 9.878], [3.598, 0.368, 7.815], [8.024, 10.09, 8.559], [2.619, 7.024, 10.359], [4.869, 9.097, 11.644], [4.524, 2.376, 6.125], [1.084, 0.961, 5.894], [5.212, 10.276, 5.809], [9.383, 9.387, 6.005], [9.108, 9.399, 11.276], [9.031, 2.857, 11.654], [2.954, 1.87, 12.029], [1.238, 4.073, 5.991], [2.177, 0.593, 8.604], [4.113, 4.438, 7.782], [7.745, 1.634, 13.604], [6.049, 7.687, 5.794], [3.702, 8.005, 9.54], [2.629, 0.649, 5.413], [8.04, 9.581, 10.082], [7.957, 0.05, 14.041], [6.734, 9.429, 7.795], [9.28, 9.691, 7.61], [1.032, 0.646, 7.481], [6.75, 1.706, 11.113], [1.111, 3.578, 11.466], [1.503, 7.959, 11.059], [10.432, 10.447, 5.312], [4.257, 4.004, 6.225], [8.754, 9.933, 12.736], [6.713, 3.932, 12.541], [1.391, 9.564, 11.075], [10.422, 10.133, 10.745], [0.467, 5.274, 8.623], [3.413, 2.518, 13.58], [9.439, 7.833, 11.405], [2.232, 2.526, 14.665], [6.55, 6.152, 6.108], [5.244, 9.366, 22.619], [7.71, 7.946, 21.277], [2.694, 9.489, 22.732], [6.241, 0.408, 16.793], [9.181, 2.439, 18.749], [-0.125, 7.814, 20.654], [7.453, 6.015, 17.151], [10.217, 9.517, 22.775], [9.546, 0.942, 22.422], [8.064, 5.478, 15.334], [1.057, 6.192, 18.984], [3.999, 9.03, 14.123], [9.313, 4.28, 22.29], [5.115, 6.25, 13.627], [3.391, 0.453, 16.27], [1.345, 2.531, 19.009], [6.117, 2.678, 19.02], [-0.036, 0.773, 20.706], [2.806, 6.147, 22.66], [7.734, 4.094, 21.106], [5.321, 0.919, 18.572], [0.309, 2.606, 22.569], [8.179, 5.972, 22.75], [6.466, 9.551, 21.049], [1.189, 9.557, 19.102], [1.073, 0.521, 16.995], [5.116, 4.577, 20.593], [2.264, 2.246, 16.734], [5.274, 0.89, 20.814], [5.0, 7.706, 18.501], [3.949, 7.829, 22.171], [1.639, 2.602, 21.043], [7.653, 9.438, 17.196], [2.462, 7.856, 20.756], [1.35, 9.552, 21.126], [6.333, 7.864, 16.887], [4.001, 0.642, 22.423], [-0.08, 0.977, 18.59], [1.982, 6.387, 14.916], [9.371, 7.621, 22.327], [0.119, 6.032, 22.631], [6.659, 9.696, 19.018], [2.539, 4.394, 20.816], [9.255, 9.836, 18.35], [5.526, 1.333, 23.431], [4.6, 4.173, 18.466], [6.588, 6.389, 19.17], [8.396, 2.552, 23.131], [6.675, 5.921, 21.233], [2.265, 6.236, 16.979], [7.785, 0.462, 21.702], [5.124, 7.964, 20.541], [4.068, 4.53, 22.325], [5.496, 8.171, 13.352], [2.885, 4.268, 17.062], [4.089, 9.705, 18.774], [8.708, 4.979, 18.332], [3.225, 2.606, 22.494], [3.572, 7.935, 16.932], [-0.035, 4.353, 20.62], [3.819, 6.088, 18.588], [5.297, 6.358, 22.607], [2.479, 0.738, 20.902], [1.432, 6.056, 21.062], [0.053, 4.218, 18.336], [6.543, 9.759, 14.102], [5.757, 3.885, 23.111], [3.829, 2.201, 18.137], [2.584, 9.602, 17.504], [5.882, 4.725, 17.119], [-0.137, 7.934, 18.484], [6.586, 2.399, 22.192], [3.785, 4.022, 13.207], [1.869, 10.044, 12.487], [0.806, 8.812, 14.572], [0.351, 2.966, 16.738], [3.198, 5.86, 13.622], [8.795, 7.638, 17.325], [9.608, 5.341, 12.02], [4.93, 4.897, 11.903], [7.744, 3.554, 19.174], [6.832, 5.337, 13.952], [1.1, 8.158, 16.972], [8.723, 10.175, 15.393], [7.368, 6.842, 12.611], [-0.085, 4.393, 14.764], [4.99, 0.112, 15.287], [3.706, -0.035, 12.736]]}, "run_times": ["melt and quench of 2 cells with the learned potential PET-MAD, 64 runs (160 atoms): 1,922 to 4,741 s each on 4 vCPUs (AMD EPYC, Intel Xeon).", "r²SCAN relaxation, 128 runs (160 atoms): 96 to 1,049 s each on 16 vCPUs (AMD EPYC, Intel Xeon).", "HSE06 single point, 4 runs (160 atoms): 416 to 700 s each on 16 vCPUs (AMD EPYC, Intel Xeon)."]}